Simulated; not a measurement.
{"title": "On amorphous SiO₂ with 1.4 free OH per nm², POCl₃ hands one Cl to one Si atom, while the rest of it bonds to an O atom", "sort": "barrier of a ligand's transfer to an oxide", "process": "A model of a step in thermal atomic layer etching. Materials and reagents are varied systematically, so this pair needn't be a known or workable etch.", "equation": "O* + POCl₃ → O–POCl₂* + Cl*", "notation": "A star marks what is bound to the surface. Each gas is the one written molecule, though some would condense or form dimers, as those of Al and Ga do strongly.", "surface": "amorphous SiO₂ with 1.4 free OH per nm². The reacting atom is one of the top Si atoms, chosen for its low coordination. It starts with 4 O as neighbours. Only paths that hand the ligand to that atom were searched.", "series": [{"series": "On oxides, POCl₃ hands one Cl to a metal atom, while the rest of it bonds to an O atom", "what_changes": "the surface", "here": "amorphous SiO₂ with 1.4 free OH per nm²"}, {"series": "On amorphous SiO₂ with 1.4 free OH per nm², a reagent hands one Cl to one Si atom, while the rest of it bonds to an O atom", "what_changes": "the reagent", "here": "POCl₃"}], "method": {"slab": "The slab was cut from a glass that the learned potential PET-MAD-S 1.6 quenched from the melt, and that r²SCAN+rVV10 relaxed to zero stress. Its lower part is held, and the cut bonds there are capped with H or OH. That potential chose which silanols to condense, and annealed the top, and r²SCAN+rVV10 then chose among several forms. For this record DFT relaxed all but the 34 held atoms of the slab's 95 (Si₂₉H₈O₅₈), in a periodic cell of 12.05 by 12.04 Å at 91° (1.45 nm²) that is 27.5 Å high.", "dft": "Plane-wave PAW DFT, with a cutoff of 540 eV (around which the plane waves fade out), the Γ point alone, Gaussian smearing of 0.02 eV and a dipole correction. Each gas is one molecule in a box, at the same cutoff. Structures were converged on r²SCAN+rVV10's own forces, to 0.03 eV/Å unless a doubt says otherwise, by our optimiser, in which a learned potential only chooses the next point. Each energy is then a single point with a search for lower electronic states, magnetic ones included. The values in HSE06-D3(BJ), rev-vdW-DF2, RPBE and ωB97M-V are such single points on r²SCAN+rVV10's structures, and not those methods' own minima or saddles. RPBE has no dispersion term, so can put a state that dispersion binds, as it does a large adsorbed molecule, far too high.", "search": "Paths were searched with the potential PET-MAD (PET-MAD-S 1.6, learned from r²SCAN without spin), with D3(BJ) added. From 12 choices of reacting atoms it relaxed 224 poses with the bonds half made, tried to climb from 33 of them to saddles, and drove the bonds from 20 other starts, and found 7 paths, repeats included. The choices were of these sorts: P goes to a terminal O of the same Si atom; P goes to a bridging O of the same Si atom. 3 of the lowest paths were then tried in DFT. The record gives one that runs downhill from the gas if there is one, and otherwise the lowest, preferring those without side reactions. Each saddle has a negative curvature in DFT, and was followed down on both sides. A lower path, or another reaction altogether, may exist. Any barrier between the gas and the path's start wasn't searched for in DFT.", "clusters": "A value “on a cluster” is the slab's in ωB97M-V, plus the named method's less ωB97M-V's on H6Cl3O5PSi2, which is cut from each structure around the reacting atoms, with H on its 5 cut bonds. A gas is its own cluster. Those runs are the DFT code's, all-electron and scalar-relativistic, with the functionals in x2c-TZVPPall with added diffuse functions, and with no counterpoise correction. CCSD(T) is on restricted Hartree–Fock orbitals, with a frozen core and frozen natural orbitals, in x2c-TZVPPall, and MP2 adds the step to x2c-QZVPPall with diffuse functions, without extrapolating. Whatever the cluster leaves out, such as most of a molecule's binding by dispersion, stays the hybrid's. As a test of the cut, the change from r²SCAN+rVV10 to ωB97M-V in the barrier differs by 0.03 eV between cluster and slab, or 1% of that value.", "zero_point_terms": "They are harmonic, from the vibrations of 12 atoms at and around the reacting bonds, with all the others held.", "warnings": "The optimiser's points go through the program's interface for dynamics, which can warn of a trajectory's energy whenever the search jumps to an unrelated structure. A real change of electronic state at a given structure shows against its single point, and is then listed as a doubt."}, "known_errors": ["This sort of step hasn't been checked against measurements on surfaces.", "A search with twice the effort and another seed led DFT to a highest saddle or a product over 0.1 eV lower in 8 of 28 repeated cases (by up to 1.19 eV), and to another sort of outcome in 3. On bare oxides alone, it found a lower one in 4 of 7. A finer k-mesh changed 14 cases' energies by 0.003 eV on average (0.4% of their mean size), and by at most 0.01.", "Molecules and crystals passed our check of the changes between like cases, against measured or tabulated enthalpies, which include the vibrations that these energies lack. r²SCAN+rVV10's mean errors, with their shares of the enthalpies' mean size, were 0.17 eV (5%) for 19 sublimations of halides, 0.10 eV (9%) for 13 gaseous dimers and adducts, 0.31 eV (33%) for 9 gas reactions that each exchange two to four F for Cl (half of it from InF₃ alone) and 0.33 eV (35%) for 4 reactions that form gaseous acetylacetonates. In the first two groups its values mostly lie above the enthalpies. On r²SCAN+rVV10's structures the four shares were 4, 8, 50 and 52% in HSE06-D3(BJ); 11, 10, 39 and 46% in rev-vdW-DF2; 43, 42, 41 and 53% in RPBE; 4, 5, 35 and 24% in ωB97M-V.", "Energies are electronic ones, extrapolated to no smearing, with no zero-point, thermal or entropy terms and no spin–orbit coupling. They hold for this slab and coverage, and the slab's size wasn't varied for this case.", "Products in which the halogen has also taken the site of one of the surface's O weren't sought, so the series leave out the few that turned up. "], "doubts": ["This is one patch of 1.5 nm² of one glass, whose sites differ from each other and from other patches'. It has strained small rings, and hollows about 5 Å deep. Its two silanols are a vicinal pair, with no hydrogen bond. One top Si is strongly flattened, and may be unusually reactive.", "The reacting Si is in a strained three-membered ring, so it's probably more reactive than most of a silica surface.", "Some of these results are doubtful; see the notes after them."], "reacting_bonds": {"site_and_mechanism": "P goes to a bridging O of the same Si atom", "bonds_to_form": ["Cl99–Si79", "P96–O80"], "bonds_to_break": ["P96–Cl99"], "bonds_free_to_break_or_stay": ["O80–Si79"]}, "outcome": "One saddle was found on the path.", "values": [{"quantity": "barrier", "definition": "The energy of the saddle less that of the adsorbed complex. The path itself starts 0.38 eV above the latter, and no barrier between those two was calculated.", "eV": {"r²SCAN+rVV10": 2.25, "CCSD(T) on a cluster": 2.58, "HSE06-D3(BJ)": 2.38, "rev-vdW-DF2": 2.18, "RPBE": 2.1, "ωB97M-V": 2.42}, "agreement": "The slab's 4 methods with dispersion span 0.24 eV, or 11% of r²SCAN+rVV10's value.", "zero_point_term_to_add_eV": {"r²SCAN+rVV10": -0.03}}, {"quantity": "saddle's energy from the gas", "definition": "The energy of the saddle less that of the reactants apart. It's negative where the saddle lies below the gas's level.", "eV": {"r²SCAN+rVV10": 1.43, "CCSD(T) on a cluster": 1.67, "HSE06-D3(BJ)": 1.41, "rev-vdW-DF2": 1.45, "RPBE": 2.38, "ωB97M-V": 1.52}, "agreement": "The slab's 4 methods with dispersion agree on the sign, and span 0.11 eV, or 8% of r²SCAN+rVV10's value. RPBE, without dispersion, has the same sign as r²SCAN+rVV10.", "zero_point_term_to_add_eV": {"r²SCAN+rVV10": 0.02}}, {"quantity": "reverse barrier", "definition": "The energy of the saddle less that of the path's end.", "eV": {"r²SCAN+rVV10": 3.49, "CCSD(T) on a cluster": 3.74, "HSE06-D3(BJ)": 3.57, "rev-vdW-DF2": 3.12, "RPBE": 3.11, "ωB97M-V": 3.61}, "agreement": "The slab's 4 methods with dispersion span 0.49 eV, or 14% of r²SCAN+rVV10's value.", "zero_point_term_to_add_eV": {"r²SCAN+rVV10": -0.05}}, {"quantity": "largest rise", "definition": "Each method's own largest rise from one state to a later one, between the reactants and the products, among the states that it calculated. In r²SCAN+rVV10 it's from the adsorbed complex to the saddle.", "eV": {"r²SCAN+rVV10": 2.25, "CCSD(T) on a cluster": 2.58, "HSE06-D3(BJ)": 2.38, "rev-vdW-DF2": 2.18, "RPBE": 2.38, "ωB97M-V": 2.42}, "agreement": "The slab's 4 methods with dispersion span 0.24 eV, or 11% of r²SCAN+rVV10's value.", "zero_point_term_to_add_eV": {"r²SCAN+rVV10": -0.03}}, {"quantity": "adsorption energy", "definition": "The energy of the adsorbed complex less that of the reactants apart. It's negative where the gas binds, before it reacts. Only places near the reacting sites were searched.", "eV": {"r²SCAN+rVV10": -0.83, "CCSD(T) on a cluster": -0.9, "HSE06-D3(BJ)": -0.97, "rev-vdW-DF2": -0.73, "RPBE": 0.28, "ωB97M-V": -0.89}, "agreement": "The slab's 4 methods with dispersion agree on the sign, and span 0.24 eV, or 29% of r²SCAN+rVV10's value. RPBE, without dispersion, has the opposite sign to r²SCAN+rVV10.", "zero_point_term_to_add_eV": {"r²SCAN+rVV10": 0.04}}, {"quantity": "reaction energy", "definition": "The energy of the path's end less that of the reactants apart. It's negative where the step releases energy. The product is the minimum in which this path ends, and may not be the lowest.", "eV": {"r²SCAN+rVV10": -2.06, "CCSD(T) on a cluster": -2.06, "HSE06-D3(BJ)": -2.16, "rev-vdW-DF2": -1.68, "RPBE": -0.73, "ωB97M-V": -2.08}, "agreement": "The slab's 4 methods with dispersion agree on the sign, and span 0.48 eV, or 23% of r²SCAN+rVV10's value. RPBE, without dispersion, has the same sign as r²SCAN+rVV10.", "zero_point_term_to_add_eV": {"r²SCAN+rVV10": 0.07}}], "rate_constants": {"about": "log₁₀ of rates in s⁻¹ over one saddle at one site, by harmonic transition-state theory. Each takes its method's energies, and r²SCAN+rVV10's quantum vibrations of the atoms that the zero-point terms cover, with those under 50 cm⁻¹ raised to that. The spread is that of the methods with dispersion. It isn't the whole error, since tunnelling, other paths, anharmonic motion and the other atoms' entropy are left out. None is given where a barrier is too low for the theory, or from a molecule that the method binds by under 3kT. They haven't been checked against measurements, and aren't rates of growth or etching.", "tables": [{"of": "From the gas over the saddle. It's for a free site and an ideal gas at 1 Torr, and holds while adsorbed molecules mostly desorb again. None is given where they would mostly fill the site.", "rates": [{"celsius": 150, "log10_per_second": {"r²SCAN+rVV10": -17.7, "CCSD(T) on a cluster": -20.6, "HSE06-D3(BJ)": -17.4, "rev-vdW-DF2": -17.9, "RPBE": -29.0, "ωB97M-V": -18.8}, "spread_in_decades": 3.2}, {"celsius": 250, "log10_per_second": {"r²SCAN+rVV10": -14.3, "CCSD(T) on a cluster": -16.6, "HSE06-D3(BJ)": -14.1, "rev-vdW-DF2": -14.5, "RPBE": -23.5, "ωB97M-V": -15.2}, "spread_in_decades": 2.5}, {"celsius": 350, "log10_per_second": {"r²SCAN+rVV10": -11.9, "CCSD(T) on a cluster": -13.9, "HSE06-D3(BJ)": -11.8, "rev-vdW-DF2": -12.1, "RPBE": -19.7, "ωB97M-V": -12.7}, "spread_in_decades": 2.1}]}, {"of": "From the adsorbed complex over the saddle. The molecule can desorb instead, so this doesn't rank gases by how readily they react.", "rates": [{"celsius": 150, "log10_per_second": {"r²SCAN+rVV10": -14.7, "CCSD(T) on a cluster": -18.5, "HSE06-D3(BJ)": -16.2, "rev-vdW-DF2": -13.8, "RPBE": null, "ωB97M-V": -16.6}, "spread_in_decades": 4.7}, {"celsius": 250, "log10_per_second": {"r²SCAN+rVV10": -9.6, "CCSD(T) on a cluster": -12.7, "HSE06-D3(BJ)": -10.8, "rev-vdW-DF2": -8.8, "RPBE": null, "ωB97M-V": -11.2}, "spread_in_decades": 3.9}, {"celsius": 350, "log10_per_second": {"r²SCAN+rVV10": -6.1, "CCSD(T) on a cluster": -8.7, "HSE06-D3(BJ)": -7.1, "rev-vdW-DF2": -5.5, "RPBE": null, "ωB97M-V": -7.5}, "spread_in_decades": 3.2}]}, {"of": "Backwards from the path's end over the saddle.", "rates": [{"celsius": 150, "log10_per_second": {"r²SCAN+rVV10": -28.6, "CCSD(T) on a cluster": -31.6, "HSE06-D3(BJ)": -29.6, "rev-vdW-DF2": -24.3, "RPBE": -24.1, "ωB97M-V": -30.1}, "spread_in_decades": 7.3}, {"celsius": 250, "log10_per_second": {"r²SCAN+rVV10": -20.8, "CCSD(T) on a cluster": -23.2, "HSE06-D3(BJ)": -21.5, "rev-vdW-DF2": -17.2, "RPBE": -17.1, "ωB97M-V": -21.9}, "spread_in_decades": 6.0}, {"celsius": 350, "log10_per_second": {"r²SCAN+rVV10": -15.4, "CCSD(T) on a cluster": -17.4, "HSE06-D3(BJ)": -16.1, "rev-vdW-DF2": -12.4, "RPBE": -12.3, "ωB97M-V": -16.4}, "spread_in_decades": 5.0}]}]}, "notes": ["A separate search over sites and conformers found no product of this equation alone that lies more than 0.05 eV below this path's."], "states": {"about": "All of these are r²SCAN+rVV10's, unless a key names another method. An atom's number is its place in the cell, and a bonded neighbour is any atom within about 1.3 times the sum of the covalent radii, which at a saddle can be a mere contact. Energies count from the surface before the step, with any arriving gas far away. An imaginary wavenumber is from DFT's curvature along a direction that the optimiser's model gave, so its size is a lower limit. Stiff vibrations are the harmonic ones above 1300 cm⁻¹, of the atoms around the reacting bonds alone. A slab's gap and edges are those of the whole thin slab at its k-points, surface states and underside included, so they aren't the material's own. Where a molecule has no bound empty level, its LUMO is a state of its box. The dipole is the whole cell's, and is positive where its positive end is on top.", "in_order": [{"state": "the surface before the step", "is": "a minimum", "lengths_Å": {"O80–Si79": 1.67}, "stiff_vibrations_per_cm": [3891], "bonded_neighbours_Å": {"Si79": "O94 1.62, O70 1.62, O68 1.65, O80 1.67", "O80": "Si75 1.67, Si79 1.67"}, "bader_charges_e": {"Si79": 3.34, "O80": -1.67}, "gap_eV": {"r²SCAN+rVV10": 5.78, "HSE06-D3(BJ)": 6.88}, "band_edges_from_the_vacuum_eV": {"r²SCAN+rVV10": {"highest_filled": -7.84, "lowest_empty": -2.07}, "HSE06-D3(BJ)": {"highest_filled": -8.77, "lowest_empty": -1.89}}, "dipole_e_Å": -0.31}, {"state": "the arriving gas", "is": "a molecule of POCl₃", "lengths_Å": {"P96–Cl99": 2.0}, "stiff_vibrations_per_cm": [1323], "bonded_neighbours_Å": {"P96": "O97 1.45, Cl100 2.00, Cl99 2.00, Cl98 2.00", "Cl99": "P96 2.00"}, "bader_charges_e": {"P96": 3.2, "Cl99": -0.59}, "homo_lumo_gap_eV": {"r²SCAN+rVV10": 5.55, "HSE06-D3(BJ)": 6.64}}, {"state": "the adsorbed complex", "is": "a minimum off the path, the lowest that was found with the gas whole, which may lie at another site", "energy_eV": -0.83, "lengths_Å": {"P96–Cl99": 1.99, "O97–H95": 1.78, "O97–O94": 2.74}, "stiff_vibrations_per_cm": [3585], "bonded_neighbours_Å": {"O94": "H95 0.97, Si79 1.61", "H95": "O94 0.97", "P96": "O97 1.46, Cl98 1.99, Cl100 1.99, Cl99 1.99", "O97": "P96 1.46", "Cl99": "P96 1.99"}, "bader_charges_e": {"O94": -1.48, "H95": 0.65, "P96": 3.23, "O97": -1.46, "Cl99": -0.58, "sum over the atoms from the gas": 0.03}, "gap_eV": {"r²SCAN+rVV10": 5.03, "HSE06-D3(BJ)": 6.35}, "dipole_e_Å": -0.38}, {"state": "the path's start", "is": "a minimum", "energy_eV": -0.45, "lengths_Å": {"Cl99–Si79": 3.69, "P96–O80": 3.34, "P96–Cl99": 1.99, "O80–Si79": 1.68}}, {"state": "the saddle", "is": "a saddle", "energy_eV": 1.43, "lengths_Å": {"Cl99–Si79": 2.39, "P96–O80": 1.88, "P96–Cl99": 2.17, "O80–Si79": 2.14}, "angles_deg": {"P96–Cl99–Si79": 89, "O80–Si79–Cl99": 68, "Cl99–P96–O80": 77, "Si79–O80–P96": 106}, "imaginary_wavenumber_per_cm": 174, "stiff_vibrations_per_cm": [3541], "bonded_neighbours_Å": {"Si79": "O94 1.60, O70 1.63, O68 1.64, O80 2.14, Cl99 2.39", "O80": "Si75 1.65, Si79 2.14, P96 1.88", "P96": "O97 1.47, O80 1.88, Cl100 2.04, Cl98 2.10, Cl99 2.17", "Cl99": "P96 2.17, Si79 2.39"}, "bader_charges_e": {"Si79": 3.25, "O80": -1.58, "P96": 3.02, "Cl99": -0.53, "sum over the atoms from the gas": -0.04}, "gap_eV": {"r²SCAN+rVV10": 3.76, "HSE06-D3(BJ)": 4.9}, "dipole_e_Å": -0.87}, {"state": "the path's end", "is": "a minimum", "energy_eV": -2.06, "lengths_Å": {"Cl99–Si79": 2.07, "P96–O80": 1.55, "P96–Cl99": 4.05, "O80–Si79": 3.52}, "stiff_vibrations_per_cm": [3441], "bonded_neighbours_Å": {"Si79": "O94 1.60, O70 1.61, O68 1.63, Cl99 2.07", "O80": "P96 1.55, Si75 1.65", "P96": "O97 1.46, O80 1.55, Cl98 1.99, Cl100 2.00", "Cl99": "Si79 2.07"}, "bader_charges_e": {"Si79": 3.28, "O80": -1.63, "P96": 3.49, "Cl99": -0.79, "sum over the atoms from the gas": 0.01}, "gap_eV": {"r²SCAN+rVV10": 6.01, "HSE06-D3(BJ)": 7.14}, "dipole_e_Å": -0.57}]}, "structures": {"about": "Positions in Å of the reacting groups and the atoms that hold them, with the vacuum along +z. The minima and saddles are r²SCAN+rVV10's. The slab is periodic in its plane, so two bonded atoms may be printed a cell apart.", "the path's start": "O68 11.75 6.09 13.35; O70 9.82 6.13 15.10; Si75 13.25 8.58 14.41; Si79 11.43 6.33 14.94; O80 12.12 7.80 15.36; O94 12.18 5.20 15.82; P96 12.20 7.68 18.69; O97 12.92 6.51 18.20; Cl98 12.14 7.79 20.69; Cl99 10.29 7.77 18.13; Cl100 12.99 9.43 18.15", "the saddle": "O68 11.77 6.29 13.54; O70 9.80 5.53 14.91; Si75 13.40 8.68 14.47; Si79 11.25 6.24 15.10; O80 12.46 7.93 15.62; O94 12.12 5.33 16.09; P96 12.04 8.32 17.41; O97 12.94 7.28 17.92; Cl98 11.00 8.84 19.16; Cl99 10.12 7.75 16.56; Cl100 12.55 10.26 17.04", "the path's end": "O68 11.54 6.07 13.22; O70 9.55 5.08 14.78; Si75 13.40 8.77 14.60; Si79 10.84 6.03 14.70; O80 12.87 8.52 16.15; O94 11.98 5.58 15.72; P96 13.33 7.92 17.50; O97 12.47 6.87 18.03; Cl98 13.46 9.50 18.72; Cl99 10.08 7.92 15.09; Cl100 15.23 7.34 17.24"}, "notes_on_the_results": {"doubts": ["Another proposed path, which might be lower, came to nothing in DFT. It reacted in another way first."]}, "run_times": ["search for a molecule's low forms with the learned potential OrbMol-v2 (5 atoms): 13 s on 8 vCPUs (AMD EPYC).", "search for the step's paths with the learned potential PET-MAD and D3(BJ) (100 atoms): 6,976 s on 16 vCPUs (AMD EPYC).", "r²SCAN+rVV10 relaxation, with the learned potential PET-MAD choosing the steps, 9 runs (95 to 100 atoms): 37 to 68 s each on 16 vCPUs (AMD EPYC, Intel Xeon).", "r²SCAN+rVV10 single point, with a search for lower electronic states, 12 runs (95 to 100 atoms): 43 to 108 s each on 16 vCPUs (AMD EPYC, AMD EPYC 9755, Intel Xeon).", "r²SCAN+rVV10 relaxation of a molecule in the DFT code, with the learned potential PET-MAD choosing the steps (5 atoms): 35 s on 8 vCPUs (Intel Xeon).", "r²SCAN+rVV10 single point of a molecule in the DFT code, with a search for lower electronic states (5 atoms): 41 s on 8 vCPUs (Intel Xeon).", "r²SCAN+rVV10 search for saddles and their ends in the DFT code, with the learned potential PET-MAD choosing the steps (100 atoms): 986 s on 16 vCPUs (AMD EPYC).", "search for the lowest product with the learned potential PET-MAD and D3(BJ) (100 atoms): 844 s on 16 vCPUs (AMD EPYC).", "rev-vdW-DF2 single point of a molecule in the DFT code, with a search for lower electronic states (5 atoms): 26 s on 8 vCPUs (Intel Xeon).", "RPBE single point of a molecule in the DFT code, with a search for lower electronic states (5 atoms): 32 s on 8 vCPUs (Intel Xeon).", "HSE06-D3(BJ) single point of a molecule in the DFT code, with a search for lower electronic states (5 atoms): 28 s on 8 vCPUs (Intel Xeon).", "ωB97M-V single point of a molecule in the DFT code, with a search for lower electronic states (5 atoms): 94 s on 8 vCPUs (Intel Xeon).", "rev-vdW-DF2 single point, with a search for lower electronic states (95 atoms): 44 s on 16 vCPUs (AMD EPYC).", "RPBE single point, with a search for lower electronic states (95 atoms): 34 s on 16 vCPUs (AMD EPYC).", "HSE06-D3(BJ) single point, with a search for lower electronic states (95 atoms): 11 s on one H200.", "ωB97M-V single point, with a search for lower electronic states (95 atoms): 21 s on one H200.", "rev-vdW-DF2 single points on 3 structures in the DFT code, with a search for lower electronic states (100 atoms): 96 s on 16 vCPUs (AMD EPYC).", "RPBE single points on 3 structures in the DFT code, with a search for lower electronic states (100 atoms): 62 s on 16 vCPUs (AMD EPYC).", "HSE06-D3(BJ) single points on 3 structures in the DFT code, with a search for lower electronic states (100 atoms): 44 s on one H100.", "ωB97M-V single points on 3 structures in the DFT code, with a search for lower electronic states (100 atoms): 89 s on one H100.", "r²SCAN+rVV10 force constants by finite differences in the DFT code, 4 runs (95 to 100 atoms): 470 to 875 s each on 16 vCPUs (AMD EPYC, AMD EPYC 9755, Intel Xeon).", "r²SCAN+rVV10 force constants by finite differences in the DFT code (5 atoms): 299 s on 8 vCPUs (Intel Xeon).", "single points of a molecule or a capped cluster in HSE06-D3(BJ), ωB97M-V, r²SCAN+rVV10, in a triple-zeta basis, in the DFT code, 5 runs (5 to 17 atoms): 6 to 22 s each on 8 vCPUs (AMD EPYC, AMD EPYC 9755).", "CCSD(T) of a molecule or a capped cluster in a triple-zeta basis, with MP2 in a quadruple-zeta one, in the DFT code (12 atoms): 19 s on 16 vCPUs (AMD EPYC).", "CCSD(T) of a molecule or a capped cluster in a triple-zeta basis, with MP2 in a quadruple-zeta one, in the DFT code (5 atoms): 18 s on 8 vCPUs (AMD EPYC 9755).", "CCSD(T) of a molecule or a capped cluster in a triple-zeta basis, with MP2 in a quadruple-zeta one, in the DFT code, 3 runs (17 atoms): 37 to 56 s each on 32 vCPUs (AMD EPYC)."]}